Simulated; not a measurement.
{"film": "amorphous In–Ga–Zn oxide (In:Ga:Zn = 3:1:2)", "defect": "two H in an oxygen vacancy", "method": "Plane-wave PAW DFT in VASP 6.6.1, with the potentials In_d, Ga_d_GW, Zn, O and H, at 450 eV, in a periodic amorphous cell of about 72 metal atoms, made self-consistent at the one k-point (¼, ¼, ¼). Each run begins with a rough one in PBEsol, which in a charged cell gives a BRMIX warning, as it starts from neutral atoms. Every run is a single point at a structure that r²SCAN relaxed in our DFT code, in a cell that a learned potential had quenched. A defect's structure is a minimum from a search about one site. It needn't be the lowest there, nor its charge the stable one. The cell has one defect for about 100 O, and a uniform background cancels any charge. Its O are matched to the perfect film's by the least movement, which also names any vacant site, and a distance from the defect is from the nearest of that site and its H. r²SCAN and LAK are meta-GGAs, and HSE06 is a screened hybrid. A quadrupole coupling, as NMR sees it, is C_Q = eQV_zz/h, where V_zz is the largest principal value in size of the electric field gradient at the nucleus, with the atoms at rest and no spin. η is that tensor's asymmetry, from 0 to 1, and near 1 the sign of C_Q means little. Q is 2.85783 for ²H, −25.58 for ¹⁷O, 772 for ¹¹⁵In, 107 for ⁷¹Ga and 122 for ⁶⁷Zn, in mb (Pyykkö, Mol. Phys. 116, 1328, 2018), the last good to 8%. The cores are frozen, so their polarisation is left out. The atoms described are any H, any hydroxyl's O, the nearest metal to any H on metal and, where electrons are trapped, the nearby metal or pair of metals whose spheres gain most s electrons in r²SCAN. Beside an H, those must also match the metals that hold the electrons in our DFT code. If that leaves no O or no metal, the most changed one is added, which is that within 4 Å whose 1s level the defect moves most, up or down. In, Ga and Zn count as bonded to O within 2.65, 2.35 and 2.5 Å, and to H within 2.45, 2.2 and 2.25, and H to O within 1.3.", "film's_making": "The film is modelled by 7 cubic, periodic and stoichiometric cells of 168 atoms, with no surface and no hydrogen of their own. A learned potential cooled each from a melt, at 10 K/ps from 1,900 to 700 K, at no pressure. 1 more of this film's cells was dropped for beginning to crystallise. r²SCAN relaxed the cells to zero pressure, though a cube keeps a shear stress of about 1 GPa, and aged them: it put a vacancy (neutral, and +2) or a proton at each O, or a hydride beside each metal atom, relaxed, undid that and relaxed again, and kept any form that was over 0.04 eV lower with no O–O or metal–metal bond. A wider search can still find lower ones. A sputtered or ALD film isn't made so, and its structure may differ.", "known_errors": "Against PySCF's r²SCAN with all electrons in 11 small molecules, the gradients at In, Ga and Zn were on average 10 to 12% too small with the usual potentials, and 2 to 4% with semicore ones, which free the next s and p shells. With either they were about 4% too small at O, and 3% too large at H. In four cells of amorphous InGaZnO₄, semicore potentials raised In's by 10%, Ga's by 9% and Zn's by 4%. No value here is corrected for that. In five defects' cells with the usual potentials, a cutoff of 600 eV or four k-points moved an element's in r²SCAN by under 1% on average. No larger cell was tried, and no second code has repeated a film.", "lab_check": "Against seven measured couplings of Zn, Ga and O in crystalline oxides and hydroxides, r²SCAN's median miss was 20%, which misses our bar of 15%, LAK's 20% and HSE06's 18%. r²SCAN's were 20 to 26% too small at three Ga, 43% at the one Zn, and up to 17% too large at three O. With semicore potentials, which we tried afterwards, its median miss was 18%. We found none at In or H, or in a film.", "series": "Quadrupole couplings: pairs of H in oxygen vacancies in amorphous In–Ga–Zn oxide (In:Ga:Zn = 3:1:2)", "cell": {"name": "cell 5, site 86", "atoms_with_no_defect": "In36 Ga12 Zn24 O96", "side_Å": 13.01, "film's_density_g/cm³": 6.19}, "charge": "0", "hydrogen_is": "two H on metals", "metals_about_the_vacant_site_in_the_perfect_film": "In4", "atoms_within_4_Å_of_the_defect_or_described_below,_by_their_numbers_in_this_cell,_xyz_in_Å": "the vacant site: -0.87 0.60 -0.19; H 167: 0.00 0.00 0.00; H 168: -1.87 0.75 -1.17; In 2: -2.74 2.04 -0.23; In 10: -0.11 0.27 -1.92; In 32: -0.93 -0.66 1.66; In 21: 1.04 1.81 0.51; O 119: 0.68 0.70 2.26; O 122: -2.51 0.83 1.74; O 151: -0.90 2.96 0.86; O 110: -3.28 2.74 -2.17; O 97: 1.03 -2.54 -0.35; O 94: 0.98 2.14 -1.56; O 105: -1.70 -2.20 0.46; O 83: 2.83 0.48 -0.12; O 166: -0.83 -1.62 -2.47; Ga 38: -0.72 -2.74 -1.03; O 138: -0.48 0.74 -3.89; O 107: 1.85 -0.46 -2.49; O 153: -4.76 1.02 0.16; O 114: -3.52 -0.59 -3.66; In 11: -4.18 1.37 -3.45; In 17: 2.92 -1.61 -1.10; Zn 55: 2.74 1.25 -1.96; Zn 53: 1.77 -2.86 1.40; In 12: -1.59 -0.98 -4.38; In 29: -1.49 2.39 2.97; Ga 40: 2.19 -0.02 3.21; Ga 44: -0.91 2.40 -4.57; O 147: -3.91 3.64 0.50; Ga 46: -4.37 0.31 1.81; O 89: -0.84 -1.44 3.56; O 98: -5.01 -1.66 -1.04", "nuclei": [{"nucleus": "²H of atom 167", "is": "an H on metal", "neighbours_(and_how_many_O_each_metal_has)": "In at 1.94 Å (4 O), In at 2.02 Å (4 O), In at 2.15 Å (5 O); nearest O at 2.46 and 2.76 Å", "C_Q_MHz": {"r²SCAN": 0.041, "LAK": 0.043, "HSE06": 0.043}, "η": {"r²SCAN": 0.75, "LAK": 0.77, "HSE06": 0.74}}, {"nucleus": "²H of atom 168", "is": "an H on metal", "neighbours_(and_how_many_O_each_metal_has)": "In at 1.82 Å (5 O), In at 1.97 Å (4 O); nearest O at 2.63 and 2.90 Å", "C_Q_MHz": {"r²SCAN": 0.066, "LAK": 0.069, "HSE06": 0.068}, "η": {"r²SCAN": 0.1, "LAK": 0.1, "HSE06": 0.11}}, {"nucleus": "¹⁷O of atom 110", "is": "the most changed O within 4 Å", "neighbours_(and_how_many_O_each_metal_has)": "Zn at 1.94 Å (4 O), In at 2.08 Å (5 O), In at 2.13 Å (5 O)", "from_the_defect_Å": 2.63, "in_the_perfect_film": "Zn at 1.92 Å (4 O), In at 2.10 Å (6 O), In at 2.11 Å (5 O)", "moved_from_there_Å": 0.59, "in_the_perfect_film_in_r²SCAN": {"C_Q_MHz": 5.47, "η": 0.27}, "C_Q_MHz": {"r²SCAN": 5.41, "LAK": 5.05, "HSE06": 5.63}, "η": {"r²SCAN": 0.36, "LAK": 0.36, "HSE06": 0.36}}, {"nucleus": "¹¹⁵In of atom 10", "is": "the nearest metal to an H on metal", "neighbours": "O at 2.06, 2.09, 2.17 and 2.20 Å; H at 1.94 and 1.97 Å; nearest metal Zn at 3.02 Å", "from_the_defect_Å": 1.92, "in_the_perfect_film": "O at 2.02, 2.08, 2.08, 2.14 and 2.21 Å; nearest metal Zn at 2.97 Å", "moved_from_there_Å": 0.18, "in_the_perfect_film_in_r²SCAN": {"C_Q_MHz": 145, "η": 0.59}, "C_Q_MHz": {"r²SCAN": 103, "LAK": 102, "HSE06": 111}, "η": {"r²SCAN": 0.77, "LAK": 0.78, "HSE06": 0.72}}, {"nucleus": "¹¹⁵In of atom 2", "is": "the nearest metal to an H on metal", "neighbours": "O at 2.11, 2.13, 2.30, 2.32 and 2.33 Å; H at 1.82 Å; nearest metal Zn at 3.03 Å", "from_the_defect_Å": 1.82, "in_the_perfect_film": "O at 2.10, 2.13, 2.20, 2.24, 2.30 and 2.31 Å; nearest metal Ga at 3.06 Å", "moved_from_there_Å": 0.29, "in_the_perfect_film_in_r²SCAN": {"C_Q_MHz": 210, "η": 0.28}, "C_Q_MHz": {"r²SCAN": 283, "LAK": 280, "HSE06": 295}, "η": {"r²SCAN": 0.91, "LAK": 0.92, "HSE06": 0.9}}], "other_atoms_within_4_Å": {"columns": "the atom (and its neighbours), its distance from the defect in Å, C_Q in MHz in the perfect film in r²SCAN, the same here in r²SCAN, LAK and HSE06, and η here in r²SCAN", "rows": ["In 32 (4 O and 1 H, was 5 O) 2.02 324 234 232 248 0.51", "In 21 (5 O and 1 H, was 6 O) 2.15 184 216 215 228 0.79", "O 119 (In2Ga) 2.46 -3.31 4.14 3.87 4.30 0.35", "O 122 (In3Ga) 2.54 -2.61 -2.57 -2.43 -2.65 0.82", "O 151 (In4) 2.57 -2.99 -1.72 -1.59 -1.83 0.40", "O 97 (InGaZn) 2.76 3.46 4.11 3.84 4.27 0.63", "O 94 (In2Zn2) 2.77 -1.68 -1.81 -1.72 -1.92 0.82", "O 105 (In2Ga) 2.81 4.62 4.92 4.48 5.24 0.56", "O 83 (In3Zn) 2.88 -1.30 -1.70 -1.56 -1.86 0.17", "O 166 (In2Ga) 2.90 4.75 5.14 4.73 5.39 0.58", "Ga 38 (4 O) 3.01 -13.5 11.3 11.4 11.5 0.67", "O 138 (In2Ga) 3.06 5.19 3.97 3.61 4.21 0.67", "O 107 (In2Zn2) 3.14 2.17 2.07 1.94 2.18 0.22", "O 153 (In2GaZn) 3.20 2.96 -2.82 -2.69 -2.89 0.76", "O 114 (In3) 3.27 5.62 5.89 5.43 6.18 0.39", "In 11 (5 O) 3.30 -139 -120 -119 -127 0.85", "In 17 (6 O) 3.51 -268 -249 -247 -261 0.46", "Zn 55 (4 O) 3.59 -26.1 -26.4 -26.6 -27.7 0.11", "Zn 53 (4 O) 3.64 24.3 25.6 26.2 26.2 0.70", "In 12 (5 O, was 6 O) 3.65 123 107 107 111 0.63", "In 29 (5 O) 3.68 122 -85 -85 -91 0.52", "Ga 40 (4 O) 3.89 -12.9 21.0 21.0 21.9 0.86", "Ga 44 (4 O) 3.89 12.1 -12.7 -12.7 -13.4 0.69", "O 147 (InGaZn2) 3.91 2.71 -2.55 -2.38 -2.75 0.09", "Ga 46 (4 O) 3.91 16.0 20.2 20.2 21.0 0.57", "O 89 (InZn2) 3.93 4.82 4.23 3.92 4.47 0.60", "O 98 (In3) 3.95 5.49 5.32 4.80 5.65 0.51"]}, "run_times": ["r²SCAN ground state, with core levels and field gradients, in VASP, 2 runs (168 to 169 atoms): 627 to 643 s each on 16 vCPUs (AMD EPYC).", "LAK ground state, with core levels and field gradients, in VASP (169 atoms): 810 s on 16 vCPUs (AMD EPYC).", "HSE06 ground state, with core levels and field gradients, in VASP (169 atoms): 3,862 s on 16 vCPUs (AMD EPYC)."]}